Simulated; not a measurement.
{"property": "adsorption energy", "adsorbate": "RuO4", "adsorbate_name": "ruthenium tetroxide", "adsorbate_formula": "O4Ru", "surface": "TiN(111), with a full layer of NH in the places of the next N", "series": ["Adsorption of compounds of Ru on TiN(111), with a full layer of NH in the places of the next N, changing the ligands", "Adsorption of RuO4 on NHx-ended nitrides, changing the nitride", "Adsorption of RuO4 on TiN(111), changing how the surface is ended"], "definition": "The energy of the slab with one adsorbate, less those of the relaxed clean slab and the free adsorbate, so that a negative one means binding. It has no zero-point, thermal or spin–orbit term.", "method": "Plane-wave PAW DFT, with a dipole correction and Gaussian smearing of 0.2 eV, extrapolated to none. r²SCAN+rVV10 relaxed the slabs at a cutoff of 570 eV with a shifted 2×2 mesh, and their energies are single points with a shifted 3×3 mesh. rev-vdW-DF2 and vdW-DF2 each relaxed the lowest structure and its references again, with no search of its own (so a looser form may be lower in it) and with the slab scaled to its own lattice, at 510 eV (570 for vdW-DF2). The free adsorbate is in a box, at Γ with 0.01 eV of smearing. The DFT code's cutoffs are the middle of a smooth edge, and its single points have its search for lower electronic states. The slab's runs have no spin, and that with the adsorbate was tested for a magnetic state.", "slab": "The slab was cut from the bulk crystal, with 7 atomic layers, of which 4 are Ti. The lowest 3 are held at the bulk's places. A held layer of O covers its back. Its cell has 48 Ti, 48 N, 12 H and 12 O, and one adsorbate on one side, which is 1.08 per nm².", "search": "The learned potential PET-MAD with D3 and another learned potential proposed poses from 208 starts and 48 further moves. DFT took a few steps in 10 trials, and went on to relax 3. The search was for the whole molecule, and didn't look for its reactions, whose products may lie much lower. Starts were put in contact, so a barrier may lie between the gas and a structure here.", "known_errors": "This sort of face wasn't checked against measurements. On others r²SCAN+rVV10 mostly bound small adsorbates too strongly, with mean errors of 23% for atoms, radicals and CO on bare metals, 31% for other molecules there and 41% on bare conducting compounds. Against the RPA on its own structures, on Cu, Ru, Mo and TiN, r²SCAN+rVV10 bound molecules more strongly by 0.42 eV on average (44%, in 38 cases), and atoms and radicals by 0.45 eV (12%, in 17). rev-vdW-DF2 did so by 21% and 13%. In 70 random cases, two searches that were at least as thorough as this one differed by over 0.05 eV in five (by up to 1.2 eV, or about 50%), and in a sixth only one of them found a minimum with the molecule whole. So a lower structure is missed in a few per cent or more. In 25 cases, 1.3 to 2 times the area moved the energy by 0.02 eV on average (1%), and 0.19 at most. On ten metallic faces two more held layers moved CO's and O's energies by 0.06 eV on average (2%), and by 0.13 at most.", "notes": ["The full, ordered layer is an idealised ending."], "adsorption_energy_eV": {"r²SCAN+rVV10": -2.78, "rev-vdW-DF2": -2.09, "vdW-DF2": -3.02}, "agreement": "The 3 functionals agree on the sign. They span 0.93 eV, or 33% of r²SCAN+rVV10's value.", "in_r²SCAN+rVV10": {"geometry": {"about": "A bond here is a distance within 0.4 Å of the sum of two covalent radii, or 0.3 Å with H.", "binding": "2 of its O are each bonded to 1 Ti of the surface. It accepts 1 hydrogen bond. Within the slab 3 Ti–N bonds opened.", "bonds_to_the_surface": {"adsorbate O (which had bonds to 1 Ru) to surface Ti (which had 6 N among its neighbours)": {"ang": [1.92, 1.93], "bond_index_ICOBI": [0.78, 0.77]}}, "hydrogen_bonds_ang": [{"surface N–H···O": 2.17}], "height_of_its_lowest_O_over_the_outermost_N_ang": 2.35, "its_most_changed_bonds_free_and_adsorbed_ang": {"Ru–O": [[1.682, 1.874], [1.682, 1.873], [1.682, 1.712], [1.682, 1.677]]}, "largest_move_in_the_slab_but_for_H_ang": {"Ti": 1.96}, "shortest_distance_to_its_periodic_images_ang": 7.9}, "parts_of_the_energy_eV": {"straining_the_slab": 3.44, "straining_the_adsorbate": 2.93, "joining_the_two_in_those_shapes": -9.15}, "rVV10's_term_within_the_whole_eV": -0.18, "bader_charges_e": {"net_on_the_adsorbate's_atoms": -1.42, "at_its_closest_bonds_before_and_after": {"adsorbate O (which had bonds to 1 Ru)": [-0.61, -0.97], "surface Ti (which had 6 N among its neighbours)": [2.0, 2.18]}}, "dipole_of_the_free_adsorbate_debye": 0.0, "work_function_clean_and_covered_eV": [2.49, 4.88], "d_band_centre_of_the_clean_site_from_the_fermi_level_eV": {"Ti": 1.08}, "vibrations": {"about": "Harmonic and unscaled. The slab is fixed but for atoms bonded to the adsorbate (unless 6.5 or more times as heavy as their partner), so some modes are partly the slab's. The zero-point change is with all of it fixed. The adsorbed list has only modes with over 12% of their kinetic energy on the adsorbate. Modes against the surface are rough, and those under 100 cm⁻¹ aren't listed.", "free_per_cm": [987, 986, 986, 966, 363, 363, 363, 336, 336], "adsorbed_per_cm": [968, 875, 691, 672, 590, 461, 406, 345, 291, 285, 278, 238, 170, 138, 109], "change_of_zero_point_energy_on_adsorption_eV": 0.0}, "other_relaxed_structures": [{"binding": "It has become HO4Ru (with H from the slab, bonded to the surface's Ti). Within the slab 3 Ti–N and 1 N–H bonds opened.", "energy_from_the_same_zero_eV": -2.7}], "structure": {"about": "In Å, from the slab's nearest atom, with z along the outward normal.", "cell_ang": [[10.347, 0.0, 0.0], [-5.174, 8.961, 0.0], [0.0, 0.0, 27.0]], "adsorbate": ["Ru 1.21 0.00 2.63", "O 0.32 1.18 1.49", "O 2.86 -0.01 2.16", "O 0.60 0.01 4.19", "O 0.30 -1.18 1.49"], "nearest_atoms_of_the_slab": ["Ti 0.00 0.00 0.00", "H 2.39 -0.01 0.05", "H -1.32 -2.10 0.09", "H -1.32 2.09 0.09", "H 1.53 2.86 0.11", "H 1.53 -2.88 0.11", "N -1.07 -1.56 -0.75", "N -1.07 1.55 -0.74", "H 4.12 -1.51 0.10", "H 4.12 1.49 0.11", "N 1.76 0.00 -0.76", "N 1.59 2.98 -0.90", "N 1.59 -2.99 -0.90", "N 4.18 -1.50 -0.91", "N 4.18 1.49 -0.91", "H -0.94 4.49 0.11", "H -0.94 -4.51 0.11", "Ti -0.13 2.92 -1.97", "Ti -0.13 -2.92 -1.97", "N -1.91 0.00 -3.21", "N 0.74 -1.53 -3.22", "N 0.74 1.52 -3.21"]}}, "as_the_other_functionals_relaxed_it": {"rev-vdW-DF2": {"lattice_longer_by_percent": 0.1, "bond_from_its_O_to_Ti_ang": 1.94}, "vdW-DF2": {"lattice_longer_by_percent": 2.5, "binding": "2 of its O are each bonded to 1 Ti of the surface. Within the slab 3 Ti–N bonds opened.", "bond_from_its_O_to_Ti_ang": 1.95}}, "orbital_levels_from_the_vacuum_eV": {"about": "An empty level within 1.2 eV of the vacuum is left out.", "r²SCAN+rVV10": {"free_adsorbate": {"highest_filled": -9.23, "lowest_empty": -5.73}}}, "runs_below": "They are those on the slab with its adsorbate, and any that ran out of memory. The references' had like inputs, and are left out with their warnings. The first steps were stopped after six on purpose, which the DFT code can call a failure.", "run_times": ["relaxations with a learned potential, and not DFT (125 atoms): 13 s on one shared H100.", "search for poses with the learned potential PET-MAD-S 1.6.0 and D3 (125 atoms): 925 s on 16 vCPUs (Intel Xeon).", "r²SCAN+rVV10 first steps from several poses in the DFT code, 3 runs (125 atoms): 455 to 903 s each on 8 vCPUs (AMD EPYC).", "r²SCAN+rVV10 relaxation, 2 runs (125 atoms): 491 to 506 s each on 8 vCPUs (AMD EPYC).", "r²SCAN+rVV10 forces at displaced structures, for vibrations, in the DFT code (125 atoms): 2,257 s on 8 vCPUs (AMD EPYC).", "r²SCAN+rVV10 single point (125 atoms): 1,478 s on 16 vCPUs (AMD EPYC).", "r²SCAN+rVV10 single point (125 atoms): 638 s on 8 vCPUs (AMD EPYC).", "rev-vdW-DF2 relaxation (125 atoms): 141 s on 8 vCPUs (AMD EPYC).", "rev-vdW-DF2 single point (125 atoms): 98 s on 8 vCPUs (AMD EPYC).", "vdW-DF2 relaxation (125 atoms): 299 s on 8 vCPUs (AMD EPYC).", "vdW-DF2 single point (125 atoms): 144 s on 8 vCPUs (AMD EPYC)."]}